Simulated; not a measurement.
{"formula": "Ag2GeSeS2", "space_group": "Cmc2_1", "property": "phonon spectrum", "method": {"name": "harmonic phonons by finite displacements in r²SCAN", "program": "The DFT code for the forces and phonopy 4.13 for the interpolation, with our own scripts for the force constants and sums", "known_error": "In our tests of r²SCAN on insulators without moments, the highest optical frequency at Γ, without any longitudinal shift, was typically 1.3% from the measured one (91 crystals) and the entropy at 298 K 1.2% (62), with nine in ten within about 6 and 4%, but one soft polar mode was 30% too low."}, "notes": ["The force constants are from frozen waves at 6 distinct wavevectors, on a superlattice that is at least 13 Å across.", "The LO–TO splitting is from Born charges and ε∞ found by perturbation theory with r²SCAN.", "The optical frequencies at Γ are without the shift of the longitudinal modes.", "The sums over the modes are given whether or not the crystal survives to each temperature, and leave out anharmonicity and thermal expansion.", "An instability between the calculated wavevectors could be missed, as could a weak one to a uniform strain.", "The Debye temperature is that of a Debye spectrum with the same mean frequency, and can lie far from the usual one, which rests on the sound waves.", "The dispersion's lines are in the reciprocal axes of the conventional cell, and run from Γ up to the wave that doubles the primitive cell. A point with * is interpolated, which is least sure for the lowest branches, and can make a real mode imaginary. At ζ = 0 the longitudinal modes have their shift for that direction.", "Wavevectors q are in the reciprocal axes of the conventional cell.", "The remaining notes are on the crystal's structure and ground state.", "r²SCAN puts Cu's and Ag's filled d levels too high, so such a compound's gap is typically 0.6 to 1.1 eV too narrow, and can close."], "values": {"has_imaginary_modes": false, "highest_frequency_cm-1": 429, "optical_frequencies_at_gamma_cm-1": [24, 28, 30, 37, 48, 52, 52, 64, 68, 83, 100, 101, 117, 119, 134, 140, 141, 197, 207, 209, 219, 220, 225, 230, 232, 236, 244, 248, 256, 369, 388, 405, 405], "highest_longitudinal_frequency_at_gamma_cm-1": 427, "frequencies_at_zone_boundary_cm-1": {"q = (0, 0, 1/2)": [17, 17, 28, 28, 30, 30, 46, 46, 58, 58, 66, 66, 96, 96, 113, 113, 120, 120, 138, 138, 208, 208, 219, 219, 227, 227, 231, 231, 239, 239, 256, 256, 381, 381, 405, 405], "q = (1/2, 1/2, 1/2)": [18, 18, 29, 29, 37, 37, 49, 49, 58, 58, 67, 67, 106, 106, 118, 118, 121, 121, 137, 137, 206, 206, 220, 220, 224, 224, 226, 226, 237, 237, 259, 259, 381, 381, 411, 411], "q = (1/2, 1/2, 0)": [18, 20, 25, 31, 36, 40, 46, 46, 52, 57, 65, 79, 84, 94, 112, 123, 124, 133, 133, 136, 198, 206, 215, 216, 221, 222, 226, 233, 238, 241, 250, 264, 378, 386, 408, 417], "q = (1, 0, 1/2)": [26, 26, 32, 32, 38, 38, 45, 45, 54, 54, 72, 72, 102, 102, 119, 119, 122, 122, 132, 132, 206, 206, 222, 222, 224, 224, 228, 228, 242, 242, 252, 252, 379, 379, 415, 415], "q = (1, 0, 0)": [27, 29, 32, 34, 36, 36, 38, 42, 43, 68, 70, 80, 83, 101, 106, 120, 124, 130, 133, 136, 200, 206, 211, 213, 213, 228, 233, 240, 241, 243, 244, 256, 371, 386, 405, 429]}, "dispersion_cm-1": {"(ζ, 0, 0)": {"ζ = 0": [0, 0, 0, 24, 28, 30, 37, 50, 52, 52, 64, 68, 83, 101, 105, 117, 119, 134, 140, 141, 197, 207, 209, 220, 224, 225, 230, 232, 236, 243, 248, 256, 369, 388, 405, 427], "ζ = 1/2*": [19, 22, 27, 32, 33, 36, 41, 43, 45, 62, 65, 69, 82, 103, 104, 120, 121, 132, 137, 138, 198, 207, 208, 215, 221, 227, 229, 234, 242, 244, 247, 256, 370, 387, 405, 428], "ζ = 1": [27, 29, 32, 34, 36, 36, 38, 42, 43, 68, 70, 80, 83, 101, 106, 120, 124, 130, 133, 136, 200, 206, 211, 213, 213, 228, 233, 240, 241, 243, 244, 256, 371, 386, 405, 429]}, "(0, ζ, 0)": {"ζ = 0": [0, 0, 0, 24, 28, 30, 37, 48, 52, 52, 65, 68, 83, 100, 104, 117, 119, 134, 140, 141, 197, 207, 211, 219, 220, 229, 230, 232, 236, 248, 249, 262, 381, 388, 405, 405], "ζ = 1/2*": [18, 21, 29, 29, 36, 41, 46, 48, 52, 57, 64, 78, 81, 98, 110, 122, 124, 130, 133, 139, 198, 207, 213, 217, 219, 225, 226, 234, 238, 240, 249, 265, 381, 386, 404, 418], "ζ = 1": [27, 29, 32, 34, 36, 36, 38, 42, 43, 68, 70, 80, 83, 101, 106, 120, 124, 130, 133, 136, 200, 206, 211, 213, 213, 228, 233, 240, 241, 243, 244, 256, 371, 386, 405, 429]}, "(0, 0, ζ)": {"ζ = 0": [0, 0, 0, 24, 28, 30, 37, 48, 52, 52, 64, 68, 83, 100, 101, 117, 119, 134, 140, 141, 197, 209, 219, 220, 225, 230, 231, 236, 239, 243, 251, 256, 369, 390, 405, 405], "ζ = 1/4*": [17, 18, 20, 30, 30, 32, 43, 50, 50, 54, 65, 65, 83, 101, 104, 117, 118, 134, 135, 140, 200, 211, 218, 220, 225, 229, 231, 235, 240, 240, 251, 257, 373, 388, 405, 405], "ζ = 1/2": [17, 17, 28, 28, 30, 30, 46, 46, 58, 58, 66, 66, 96, 96, 113, 113, 120, 120, 138, 138, 208, 208, 219, 219, 227, 227, 231, 231, 239, 239, 256, 256, 381, 381, 405, 405]}}, "density_of_states": {"bin_width_cm-1": 25, "percent_of_modes": [6, 17, 10, 4, 12, 8, 0, 1, 14, 15, 4, 0, 0, 0, 1, 5, 5, 0]}, "mean_frequency_cm-1": 161, "mean_frequency_by_element_cm-1": {"Ag": 65, "Ge": 193, "Se": 142, "S": 249}, "debye_temperature_of_the_mean_frequency_K": 308, "widest_gap_cm-1": 104, "branch_groups": [{"branches": 20, "range_cm-1": [0, 141], "kinetic_energy_percent": {"Ag": 57, "Se": 20, "Ge": 15}}, {"branches": 12, "range_cm-1": [197, 265], "kinetic_energy_percent": {"S": 61, "Se": 17, "Ge": 16}}, {"branches": 2, "range_cm-1": [369, 390], "kinetic_energy_percent": {"S": 82, "Ge": 18}}, {"branches": 2, "range_cm-1": [403, 429], "kinetic_energy_percent": {"S": 66, "Ge": 34}}], "zero_point_energy_meV_per_atom": 29.9, "vibrational_free_energy_meV_per_atom": {"50 K": 28, "100 K": 21, "200 K": -5, "298 K": -42, "600 K": -197, "1000 K": -462}, "vibrational_entropy_J_per_K_mol_atoms": {"50 K": 8.9, "100 K": 18.0, "200 K": 31.3, "298 K": 40.3, "600 K": 57.1, "1000 K": 69.7}, "isochoric_heat_capacity_J_per_K_mol_atoms": {"50 K": 10.1, "100 K": 16.3, "200 K": 21.6, "298 K": 23.3, "600 K": 24.5, "1000 K": 24.8}, "isochoric_specific_heat_at_298_K_J_per_g_K": 0.323, "mean_on_site_force_constant_N_per_m": {"Ag": 44, "Ge": 216, "Se": 113, "S": 136}, "rms_displacement_along_one_axis_at_298_K_Å": {"Ag": 0.22, "Ge": 0.115, "Se": 0.144, "S": 0.154}, "rms_displacement_along_one_axis_at_0_K_Å": {"Ag": 0.06, "Ge": 0.044, "Se": 0.048, "S": 0.057}, "rms_displacement_by_axis_at_298_K_Å": {"Ag": {"a": 0.217, "b": 0.225, "c": 0.219}, "Ge": {"a": 0.118, "b": 0.114, "c": 0.114}, "Se": {"a": 0.194, "b": 0.112, "c": 0.111}, "S": {"a": 0.136, "b": 0.155, "c": 0.169}}}, "structure": {"cell": {"a": 11.938, "b": 7.113, "c": 6.653}, "sites": [["Ag", "8b", 0.1678, 0.1428, 0], ["Ge", "4a", 0, 0.3344, 0.4588], ["Se", "4a", 0, 0.347, 0.8302], ["S", "8b", 0.1554, 0.1912, 0.3758]], "relaxed_in": "r²SCAN", "starting_structure": "a calculated one, made by putting other elements into a structure from the Materials Project or the Crystallography Open Database and relaxing it with the learned potential PET-OMat"}, "ground_state": {"method": "r²SCAN", "program": "dft", "energy_above_hull_meV_per_atom": 9, "magnetic_order": "none"}, "notes_on_the_results": {"notes": ["The zone's boundary is listed only where a wave doubles the cell. The softest mode there has 77% of its kinetic energy on Ag and 13% on Se. Ag moves furthest."]}, "run_times": {"this_property": ["r²SCAN single point (12 atoms, 256 k-points): 71 s on 4 vCPUs (AMD EPYC).", "r²SCAN single point, 89 runs: from 27 s (12 atoms, 256 k-points) to 2.6 min (24 atoms, 128 k-points) on 16 vCPUs, summing to 93 min.", "r²SCAN DFPT permittivity and Born charges with their ground state (12 atoms, 96 k-points, further k-points of its own for the field's response): 81 s on 16 vCPUs (AMD EPYC).", "phonopy, phonon spectrum and thermal properties from given force constants (12 atoms): 4 s on 4 vCPUs (Intel Xeon).", "phonopy, phonon density of states from given force constants (12 atoms): 2 s on 4 vCPUs (Intel Xeon).", "phonopy, phonon dispersion from given force constants (12 atoms): 1 s on 4 vCPUs (Intel Xeon).", "Together these used 25 vCPU-hours."]}}